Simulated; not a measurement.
{"formula": "GaBi", "space_group": "P4/nmm", "property": "orbital make-up of the electronic states", "method": {"name": "r²SCAN+rVV10, with Löwdin's projections of the states", "program": "our DFT code", "known_error": "In our tests on 61 crystals, our DFT code and VASP agreed within 0.05 eV on a centre and 1 point on a share nine times in ten, but another choice of orbitals often changes a share by 10 to 60% of itself, and typically moves a centre by 0.1 eV, or by 0.3 for an early metal's d and 0.7 for a metal's p."}, "notes": ["Our DFT code projects the states on free atoms' orbitals, made orthogonal by Löwdin's method, and our own script averages over energy, so counts and shares are approximate.", "A shell's centre is the mean energy of the middle 80% of its filled states, over all its element's atoms, and its marks are the means around their 10% and 90% points. Its count includes its share of the bonds, so a formally empty shell has one too.", "Energies are from the Fermi level, and states are counted down to −17 eV. A shell may have gaps between its marks, so its centre is a mean and needn't be a level. Weight in a distant band can pull a mark far out, and the centre too.", "Densities of states are of both spins, and are converged to about 5%, except beside narrow peaks and in dips. Those at the Fermi level are averaged over about 0.1 eV, so beside a steep edge they take in its tail.", "The rest of the states lies in shells that aren't named, such as most elements' outer s, or in no orbital, as between the atoms.", "These states are calculated without spin–orbit coupling, which would split Bi 6p."], "caution": "The crystal's structure or ground state is in some doubt; see the notes after the results.", "values": {"filled_shells": {"Ga 4s": {"electrons_per_atom": 1.4, "centre_eV": -5.49, "lower_mark_eV": -9.4, "upper_mark_eV": -1.6}, "Ga 4p": {"electrons_per_atom": 1.8, "centre_eV": null, "lower_mark_eV": null, "upper_mark_eV": -0.7}, "Bi 6s": {"electrons_per_atom": 1.8, "centre_eV": -10.63, "lower_mark_eV": -12.4, "upper_mark_eV": -4.7}, "Bi 6p": {"electrons_per_atom": 3.0, "centre_eV": -2.92, "lower_mark_eV": -6.6, "upper_mark_eV": -0.6}}, "states_at_the_fermi_level_per_eV_per_atom": 0.48, "mean_states_per_eV_per_atom_in_ranges_from_the_fermi_level": {"−1.5 to 0 eV": 0.48, "−0.3 to 0 eV": 0.44, "0 to 0.3 eV": 0.45, "0 to 1.5 eV": 0.42}, "shares_at_the_fermi_level_percent": {"Bi 6p": 56, "Ga 4p": 27, "Ga 4s": 14, "Bi 6s": 2, "the rest": 2}, "states_at_the_fermi_level_per_eV_per_atom_of_its_element": {"Ga 4s": 0.13, "Ga 4p": 0.25, "Bi 6s": 0.015, "Bi 6p": 0.53}}, "structure": {"origin_choice": 2, "cell": {"a": 3.911, "c": 6.815}, "sites": [["Ga", "2c", 0.25, 0.25, 0.1306], ["Bi", "2c", 0.25, 0.25, 0.7106]], "relaxed_in": "r²SCAN+rVV10", "starting_structure": "a calculated one from the Alexandria database"}, "ground_state": {"method": "r²SCAN+rVV10", "program": "our DFT code", "energy_above_hull_meV_per_atom": 133, "magnetic_order": "none"}, "notes_on_the_results": {"notes": ["Part of Ga 4p lies far down, among the s bands, which pull its lower mark down to −11.6 eV, and can pull its centre too, which comes out at −4.17 eV, so neither is given as a value.", "Within 1.5 eV of the Fermi level the density of states, per eV and atom and averaged over about 0.1 eV, is highest (0.62) at the lower end of that range. Within 1.5 eV of the Fermi level it is lowest (0.33) at the upper end of that range.", "The remaining notes are on the crystal's structure and ground state.", "The crystal's relaxation began in space group Pmmn with 4 atoms in the primitive cell, and ended within 0.03 Å of the higher symmetry of space group P4/nmm.", "Another structure of this formula, one from the Materials Project in space group F-43m, lies 129 meV per atom below the crystal."]}, "run_times": {"this_property": ["Our DFT code, r²SCAN+rVV10 single point with density of states (4 atoms, 405 k-points, 2,890-point k-mesh for the density of states): 20 s on 4 vCPUs (Intel Xeon)."]}}